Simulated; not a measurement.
{"formula": "Ni3P2Se8", "space_group": "P-3m1", "property": "band gap under pressure", "method": {"name": "r²SCAN+rVV10, from cells of slightly less and more volume with the shape and atoms relaxed, at 0 K", "program": "dft", "known_error": "In our tests of r²SCAN on nine mostly stiff crystals without moments, the gap's dE/d ln V was on average 1.0 eV from the measured one and its dE/dP 7 meV per GPa, though a soft crystal's error per GPa can be many times that."}, "notes": ["Its molecules, chains or layers are only weakly bound to one another, so the modulus, and any slope per GPa, is rough."], "caution": "The crystal's structure or ground state is in some doubt; see the notes after the results.", "values": {"gap_slope_with_pressure_meV_per_GPa": -222, "gap_slope_with_log_volume_eV": 4.54, "least_direct_gap_slope_with_log_volume_eV": 3.69, "hydrostatic_bulk_modulus_GPa": 20.4}, "structure": {"cell": {"a": 7.163, "c": 6.929}, "sites": [["Ni", "3e", 0.5, 0, 0], ["P", "2d", "1/3", "2/3", 0.3543], ["Se", "2d", "1/3", "2/3", 0.6555], ["Se", "6i", 0.179, 0.821, 0.1753]], "relaxed_in": "r²SCAN+rVV10", "starting_structure": "a calculated one from the Open Quantum Materials Database"}, "ground_state": {"method": "r²SCAN+rVV10", "program": "dft", "energy_above_hull_meV_per_atom": 121, "band_gap_eV": 0.55, "magnetic_order": "none"}, "notes_on_the_results": {"notes": ["With 2% less and more volume (steps of 0.02 in ln V), and the shape and atoms relaxed, the pressure changes by +0.43 and −0.39 GPa, which is a bulk modulus of 20.4 GPa. Each 1% of volume changes a by 0.14% and c by 0.73%.", "The r²SCAN+rVV10 gap changes by −95 meV when squeezed and by +86 meV when stretched, so dE/d ln V is 4.54 eV and dE/dP is −222.3 meV per GPa.", "The least direct gap changes by −78 meV when squeezed and by +70 meV when stretched, so its dE/d ln V is 3.69 eV and its dE/dP is −180.4 meV per GPa.", "The remaining notes are on the crystal's structure and ground state.", "At its size, the gap in r²SCAN+rVV10 is typically 20 to 40% too narrow, by our tests, and can be under half the real one."]}, "run_times": {"this_property": ["r²SCAN+rVV10 relaxation in a fixed cell, 7 runs (13 atoms, 144 k-points): from 6 s (1 step) to 18 s (5 steps) on 16 vCPUs (AMD EPYC), summing to 78 s.", "r²SCAN+rVV10 single point with band energies, 3 runs (13 atoms, 5×5×5 k-mesh): from 6 s to 9 s (both of those: bands at 35 k-points) on 16 vCPUs (AMD EPYC), summing to 23 s.", "Together these used 27 vCPU-minutes."]}}